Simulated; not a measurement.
{"material": "Pt₃Zn on Ge(001)", "family": "metallic compounds on silicon and germanium", "design": {"semiconductor": "Ge", "face": "(001)", "contact": "Pt3Zn"}, "name": "Pt₃Zn on Ge(001)", "semiconductor": "Ge", "semiconductor_face": "(001)", "contact": "Pt3Zn", "contact_structure": "relaxed from COD 1522607", "contact_space_group": "Pm-3m", "spin": "none, so any magnetic order is left out", "terminating_element": null, "segregated_element": null, "method": "Periodic cells of alternating semiconductor and contact, each with two interfaces and its own orientation of the contact, which takes the strain. The learned potential PET-MAD chose each cell's endings and arrangement. Our DFT code then relaxed all but the semiconductor's middle in r²SCAN (PAW, 480 eV). A barrier joins r²SCAN's Fermi level to the bulk's HSE06 band edges through the electrostatic potential in that middle, with spin–orbit coupling in the valence edge. It and the interface energy are means of the cell's two interfaces. The interface energy is against the bulk semiconductor and the strained contact, whose strain energy is the learned potential's, at the chemical potentials given, which are in the middle of any range that is left free, and against the pure element for any added atoms. That with no reservoir has each cell at the potentials that favour it least, of those that the two crystals allow. A relaxation has settled once its forces are under 0.12 eV/Å and the next step promises under 0.03 eV, or once they are under 0.35 eV/Å and two steps have gained under 0.03 eV.", "check_against_measurements": {"summary": "This method failed its comparison with measurements on such contacts. Against published barriers of 12 compound contacts on Si and Ge, half of them sputtered nitrides and most with one reading, it was 0.30 eV off (root mean square). The difference between two contacts was 0.36 eV off, which is worse than the 0.26 eV of predicting none, and had the right sign in only 7 of 18 pairs that differ by 0.2 eV or more. Three of the nitrides, including the worst miss, had an amorphous layer at the interface, which the calculation lacks, but it fails without them too. SiGe and interface energies are unchecked. So these values are this method's, and aren't known to be a real contact's.", "properties": {}}, "known_limit": "In the comparison with measurements, six of the seven contacts on Ge whose electron barriers were calculated under 0.35 eV measure 0.49 to 0.60 eV. So a low calculated electron barrier on Ge, or a high one for holes, is probably not a real contact's.", "notes": ["every interface is clean and at 0 K; the search lets the outer 3 to 4 Å of each crystal mix, which for a reactive metal can take up most or all of the contact, as that may be only 11 Å thick", "the search is short and can miss the lowest arrangement, and the barriers have no image lowering or band bending", "the k-mesh is shifted to leave out the zone's centre, so states at a band's very edge aren't sampled; a negative barrier means that the Fermi level lies in the band, and its size is rough", "VASP supplied the band edges' small steps from the k-mesh to the true extrema, and the spin–orbit shift"], "caution": "Some of these results are doubtful; see the notes after them.", "electron_barrier_eV": 0.65, "hole_barrier_eV": 0.01, "hse06_band_gap_eV": 0.65, "interface_energy_J_per_m2": -0.3, "interface_energy_with_no_reservoir_J_per_m2": -0.06, "values_are": "means over the cells", "cells_without_a_result": 0, "barrier_standard_error_eV": 0.08, "barrier_standard_error_is": "from the 0.14 eV by which such a contact's cells usually scatter", "chemical_potentials_against_the_elements_eV": {"Ge": 0.0, "Pt": -0.24, "Zn": -0.73}, "cells": [{"contact_face": "(100)", "contact_strains_percent": [3.0, 3.0], "area_angstrom2": 80.5, "formula": "Ge94Pt56Zn15", "electron_barrier_eV": 0.6, "hole_barrier_eV": 0.05, "interface_energy_J_per_m2": -0.51, "k_mesh": [4, 4, 1], "largest_force_eV_per_angstrom": 0.066, "relaxation_settled": true, "thickest_mixed_layer_angstrom": 3.6, "contact_atoms": 71, "contact_atoms_over_3.6_angstrom_from_the_semiconductors": 27, "structure_from_the_learned_potential": {"lattice_angstrom": [[4.013, 8.027, 0.0], [-8.027, 4.013, 0.0], [-1.129, 4.479, 39.198]], "species": ["Zn", "Zn", "Zn", "Zn", "Zn", "Pt", "Pt", "Pt", "Pt", "Pt", "Ge", "Ge", "Ge", "Pt", "Pt", "Pt", "Ge", "Pt", "Ge", "Pt", "Ge", "Ge", "Pt", "Ge", "Pt", "Pt", "Ge", "Pt", "Pt", "Ge", "Pt", "Ge", "Ge", "Ge", "Ge", "Ge", "Ge", "Ge", "Ge", "Ge", "Ge", "Ge", "Ge", "Ge", "Ge", "Ge", "Ge", "Ge", "Ge", "Ge", "Ge", "Ge", "Ge", "Ge", "Ge", "Ge", "Ge", "Ge", "Ge", "Ge", "Ge", "Ge", "Ge", "Ge", "Ge", "Ge", "Ge", "Ge", "Ge", "Ge", "Ge", "Ge", "Ge", "Ge", "Ge", "Ge", "Ge", "Ge", "Ge", "Ge", "Ge", "Ge", "Ge", "Ge", "Ge", "Ge", "Ge", "Ge", "Ge", "Ge", "Ge", "Ge", "Ge", "Ge", "Ge", "Ge", "Ge", "Ge", "Ge", "Ge", "Ge", "Ge", "Ge", "Ge", "Pt", "Pt", "Pt", "Ge", "Pt", "Ge", "Ge", "Ge", "Ge", "Pt", "Pt", "Pt", "Ge", "Pt", "Ge", "Ge", "Pt", "Ge", "Pt", "Ge", "Ge", "Pt", "Pt", "Pt", "Pt", "Pt", "Zn", "Zn", "Zn", "Zn", "Zn", "Pt", "Pt", "Pt", "Pt", "Pt", "Pt", "Pt", "Pt", "Pt", "Pt", "Zn", "Zn", "Zn", "Zn", "Zn", "Pt", "Pt", "Pt", "Pt", "Pt", "Pt", "Pt", "Pt", "Pt", "Pt", "Pt", "Pt", "Pt", "Pt", "Pt"], "cartesian_positions_angstrom": [[-5.59, 3.81, -15.631], [0.629, 8.7, -15.534], [-2.623, 6.337, -15.564], [-4.956, 9.468, -15.481], [-0.079, 3.254, -15.4], [-2.88, 3.471, -15.27], [-5.249, 6.618, -15.187], [0.267, 5.89, -15.132], [-2.034, 8.999, -15.151], [-0.316, 0.276, -15.081], [-3.058, 10.667, -13.677], [-1.847, 1.999, -13.667], [-6.802, 5.588, -13.541], [-1.89, 5.405, -13.414], [1.588, 7.614, -13.364], [-4.577, 4.429, -13.354], [-0.995, 7.681, -13.307], [-4.136, 8.396, -13.279], [1.445, 5.044, -13.09], [-0.164, 3.256, -12.383], [-3.792, 6.24, -11.879], [-3.886, 2.935, -11.565], [-6.564, 3.79, -11.505], [2.962, 7.964, -11.371], [0.054, 8.558, -11.192], [-5.614, 7.698, -10.999], [-3.903, 9.54, -10.99], [-2.221, 4.661, -10.797], [-1.593, 1.996, -10.132], [0.885, 1.955, -10.201], [1.694, 6.246, -10.076], [-0.776, 6.444, -10.09], [-1.742, 9.683, -9.84], [-6.058, 3.962, -8.737], [1.954, 4.265, -8.616], [1.957, 8.168, -8.545], [-2.005, 3.838, -8.526], [-1.952, 7.794, -8.312], [-4.058, 4.057, -7.21], [-4.009, 11.974, -7.188], [-0.005, 4.017, -7.118], [-4.081, 8.014, -7.12], [0.045, 8.102, -6.977], [-0.013, 10.134, -5.662], [-4.04, 6.017, -5.706], [-4.009, 10.023, -5.69], [0.018, 1.966, -5.729], [0.02, 6.026, -5.669], [2.007, 6.02, -4.257], [-2.007, 2.007, -4.257], [-2.007, 6.02, -4.257], [-2.007, 10.033, -4.257], [-6.02, 6.02, -4.257], [2.007, 8.027, -2.838], [-2.007, 4.013, -2.838], [-2.007, 8.027, -2.838], [-6.02, 4.013, -2.838], [-6.02, 8.027, -2.838], [-4.013, 8.027, -1.419], [0.0, 0.0, -1.419], [0.0, 4.013, -1.419], [0.0, 8.027, -1.419], [-4.013, 4.013, -1.419], [-4.013, 10.033, 0.0], [0.0, 2.007, 0.0], [0.0, 6.02, 0.0], [0.0, 10.033, 0.0], [-4.013, 6.02, 0.0], [-2.007, 6.02, 1.419], [-2.007, 10.033, 1.419], [-6.02, 6.02, 1.419], [2.007, 6.02, 1.419], [-2.007, 2.007, 1.419], [-2.007, 8.027, 2.838], [-6.02, 4.013, 2.838], [-6.02, 8.027, 2.838], [2.007, 8.027, 2.838], [-2.007, 4.013, 2.838], [0.0, 4.013, 4.257], [0.0, 8.027, 4.257], [-4.013, 4.013, 4.257], [-4.013, 8.027, 4.257], [0.0, 0.0, 4.257], [0.0, 6.028, 5.692], [-0.005, 10.032, 5.691], [-4.038, 6.014, 5.687], [-4.012, 10.03, 5.677], [0.004, 2.003, 5.683], [-2.028, 6.038, 7.096], [-1.998, 1.954, 7.106], [2.022, 6.022, 7.119], [-6.037, 6.034, 7.147], [-2.022, 10.014, 7.12], [-1.905, 4.0, 8.459], [-5.889, 8.058, 8.565], [-6.138, 3.999, 8.524], [1.997, 7.992, 8.58], [-2.13, 8.011, 8.575], [-4.012, 4.008, 9.728], [-0.091, 7.773, 9.932], [0.14, 4.082, 9.999], [-0.057, 0.079, 10.118], [-4.033, 8.184, 10.21], [-0.059, 9.966, 11.037], [0.044, 2.119, 11.52], [-3.489, 5.954, 11.159], [-4.355, 10.158, 11.686], [-1.848, 4.15, 11.755], [-0.086, 6.044, 11.811], [-5.69, 5.74, 12.15], [-2.031, 10.399, 12.39], [1.79, 7.623, 12.312], [-2.169, 7.137, 12.818], [-2.407, 2.015, 12.881], [1.47, 4.057, 13.166], [-5.844, 4.099, 14.078], [-4.843, 9.564, 14.291], [-2.275, 8.999, 14.373], [-3.407, 3.727, 14.471], [-0.081, 5.737, 14.416], [3.354, 8.04, 14.235], [-0.341, 2.62, 14.335], [-2.838, 6.155, 14.97], [0.202, 8.876, 14.597], [-5.356, 6.576, 14.729], [1.309, 7.119, 15.984], [-1.305, 4.225, 16.044], [-7.128, 5.553, 16.208], [-4.184, 8.168, 16.286], [-4.696, 2.445, 16.267], [-3.469, 10.879, 16.374], [-1.295, 7.602, 16.547], [1.248, 4.341, 16.61], [-1.978, 1.76, 16.558], [-4.469, 5.038, 16.717], [-5.617, 6.753, 18.298], [-0.057, 5.929, 18.171], [-2.431, 9.207, 18.224], [3.214, 8.294, 18.204], [-3.116, 3.5, 18.269], [-0.368, 3.065, 18.298], [-2.812, 6.329, 18.17], [2.771, 5.62, 18.264], [0.375, 8.732, 18.221], [-6.031, 3.91, 18.333], [1.17, 4.369, 20.112], [-1.233, 7.543, 20.104], [-3.627, 10.748, 20.126], [-2.026, 1.917, 20.131], [-4.34, 5.104, 20.127], [0.786, 1.508, 20.134], [-1.593, 4.761, 20.135], [-3.966, 7.92, 20.102], [1.517, 7.163, 20.098], [-0.75, 10.322, 20.141], [-5.597, 6.687, 21.937], [-0.006, 5.953, 22.04], [-2.402, 9.168, 21.985], [3.16, 8.357, 21.952], [-3.188, 3.537, 22.072], [-0.404, 3.111, 22.005], [-2.754, 6.333, 22.056], [2.811, 5.529, 21.89], [0.389, 8.739, 22.048], [-6.03, 3.895, 21.967]]}, "structure_relaxed_in_r2scan": {"lattice_angstrom": [[4.013, 8.027, 0.0], [-8.027, 4.013, 0.0], [-1.115, 4.502, 39.157]], "species": ["Zn", "Zn", "Zn", "Zn", "Zn", "Pt", "Pt", "Pt", "Pt", "Pt", "Ge", "Ge", "Ge", "Pt", "Pt", "Pt", "Ge", "Pt", "Ge", "Pt", "Ge", "Ge", "Pt", "Ge", "Pt", "Pt", "Ge", "Pt", "Pt", "Ge", "Pt", "Ge", "Ge", "Ge", "Ge", "Ge", "Ge", "Ge", "Ge", "Ge", "Ge", "Ge", "Ge", "Ge", "Ge", "Ge", "Ge", "Ge", "Ge", "Ge", "Ge", "Ge", "Ge", "Ge", "Ge", "Ge", "Ge", "Ge", "Ge", "Ge", "Ge", "Ge", "Ge", "Ge", "Ge", "Ge", "Ge", "Ge", "Ge", "Ge", "Ge", "Ge", "Ge", "Ge", "Ge", "Ge", "Ge", "Ge", "Ge", "Ge", "Ge", "Ge", "Ge", "Ge", "Ge", "Ge", "Ge", "Ge", "Ge", "Ge", "Ge", "Ge", "Ge", "Ge", "Ge", "Ge", "Ge", "Ge", "Ge", "Ge", "Ge", "Ge", "Ge", "Ge", "Pt", "Pt", "Pt", "Ge", "Pt", "Ge", "Ge", "Ge", "Ge", "Pt", "Pt", "Pt", "Ge", "Pt", "Ge", "Ge", "Pt", "Ge", "Pt", "Ge", "Ge", "Pt", "Pt", "Pt", "Pt", "Pt", "Zn", "Zn", "Zn", "Zn", "Zn", "Pt", "Pt", "Pt", "Pt", "Pt", "Pt", "Pt", "Pt", "Pt", "Pt", "Zn", "Zn", "Zn", "Zn", "Zn", "Pt", "Pt", "Pt", "Pt", "Pt", "Pt", "Pt", "Pt", "Pt", "Pt", "Pt", "Pt", "Pt", "Pt", "Pt"], "cartesian_positions_angstrom": [[-5.601, 3.778, -15.594], [0.602, 8.684, -15.505], [-2.64, 6.299, -15.535], [-5.002, 9.47, -15.475], [-0.098, 3.229, -15.397], [-2.865, 3.447, -15.226], [-5.268, 6.618, -15.154], [0.252, 5.864, -15.128], [-2.102, 8.97, -15.1], [-0.335, 0.26, -15.064], [-3.067, 10.686, -13.627], [-1.858, 1.967, -13.624], [-6.799, 5.576, -13.526], [-1.869, 5.425, -13.354], [1.597, 7.581, -13.349], [-4.572, 4.413, -13.336], [-0.984, 7.694, -13.307], [-4.217, 8.45, -13.262], [1.37, 5.044, -13.043], [-0.164, 3.227, -12.366], [-3.789, 6.247, -11.913], [-3.784, 2.901, -11.624], [-6.542, 3.797, -11.436], [2.974, 7.969, -11.362], [0.022, 8.534, -11.198], [-5.631, 7.663, -10.99], [-3.965, 9.54, -10.958], [-2.22, 4.679, -10.747], [-1.664, 1.979, -10.132], [0.824, 1.956, -10.199], [1.695, 6.264, -10.068], [-0.79, 6.452, -10.036], [-1.773, 9.649, -9.885], [-6.051, 3.921, -8.761], [1.99, 4.28, -8.623], [1.962, 8.156, -8.516], [-1.994, 3.799, -8.499], [-1.938, 7.819, -8.277], [-4.062, 4.059, -7.212], [-3.998, 11.991, -7.19], [0.024, 4.01, -7.124], [-4.074, 8.022, -7.101], [0.057, 8.099, -6.955], [-0.016, 10.128, -5.655], [-4.041, 6.014, -5.695], [-4.003, 10.036, -5.687], [0.026, 1.974, -5.719], [0.021, 6.013, -5.664], [2.007, 6.02, -4.257], [-2.007, 2.007, -4.257], [-2.007, 6.02, -4.257], [-2.007, 10.033, -4.257], [-6.02, 6.02, -4.257], [2.007, 8.027, -2.838], [-2.007, 4.013, -2.838], [-2.007, 8.027, -2.838], [-6.02, 4.013, -2.838], [-6.02, 8.027, -2.838], [-4.013, 8.027, -1.419], [0.0, 0.0, -1.419], [0.0, 4.013, -1.419], [0.0, 8.027, -1.419], [-4.013, 4.013, -1.419], [-4.013, 10.033, 0.0], [0.0, 2.007, 0.0], [0.0, 6.02, 0.0], [0.0, 10.033, 0.0], [-4.013, 6.02, 0.0], [-2.007, 6.02, 1.419], [-2.007, 10.033, 1.419], [-6.02, 6.02, 1.419], [2.007, 6.02, 1.419], [-2.007, 2.007, 1.419], [-2.007, 8.027, 2.838], [-6.02, 4.013, 2.838], [-6.02, 8.027, 2.838], [2.007, 8.027, 2.838], [-2.007, 4.013, 2.838], [0.0, 4.013, 4.257], [0.0, 8.027, 4.257], [-4.013, 4.013, 4.257], [-4.013, 8.027, 4.257], [0.0, 0.0, 4.257], [0.003, 6.03, 5.689], [0.006, 10.031, 5.686], [-4.035, 6.013, 5.674], [-4.005, 10.029, 5.673], [0.007, 2.007, 5.68], [-2.03, 6.044, 7.078], [-1.99, 1.966, 7.108], [2.033, 6.027, 7.113], [-6.026, 6.032, 7.132], [-2.009, 10.009, 7.106], [-1.884, 4.02, 8.443], [-5.902, 8.051, 8.568], [-6.115, 3.998, 8.5], [2.022, 8.002, 8.569], [-2.112, 8.008, 8.563], [-3.985, 4.015, 9.718], [-0.07, 7.794, 9.923], [0.129, 4.129, 10.003], [-0.006, 0.064, 10.082], [-4.028, 8.184, 10.215], [-0.062, 9.984, 11.022], [0.018, 2.108, 11.449], [-3.554, 5.96, 11.181], [-4.348, 10.17, 11.669], [-1.84, 4.148, 11.776], [-0.08, 6.05, 11.776], [-5.744, 5.722, 12.164], [-2.033, 10.361, 12.415], [1.766, 7.63, 12.329], [-2.137, 7.112, 12.809], [-2.402, 2.014, 12.846], [1.431, 4.054, 13.139], [-5.862, 4.082, 14.082], [-4.783, 9.532, 14.21], [-2.23, 8.937, 14.382], [-3.416, 3.724, 14.464], [-0.053, 5.748, 14.424], [3.348, 8.016, 14.216], [-0.338, 2.62, 14.358], [-2.879, 6.173, 14.955], [0.244, 8.884, 14.603], [-5.415, 6.592, 14.723], [1.326, 7.138, 16.006], [-1.352, 4.266, 16.018], [-7.137, 5.523, 16.202], [-4.214, 8.183, 16.253], [-4.724, 2.435, 16.267], [-3.455, 10.869, 16.364], [-1.306, 7.613, 16.564], [1.223, 4.348, 16.63], [-1.993, 1.772, 16.588], [-4.492, 5.027, 16.718], [-5.622, 6.748, 18.269], [-0.061, 5.932, 18.178], [-2.445, 9.199, 18.242], [3.217, 8.295, 18.201], [-3.133, 3.507, 18.268], [-0.38, 3.062, 18.259], [-2.81, 6.316, 18.15], [2.768, 5.644, 18.229], [0.366, 8.735, 18.247], [-6.056, 3.894, 18.343], [1.17, 4.356, 20.093], [-1.242, 7.533, 20.102], [-3.648, 10.74, 20.127], [-2.017, 1.92, 20.124], [-4.365, 5.124, 20.115], [0.789, 1.53, 20.13], [-1.592, 4.761, 20.127], [-3.989, 7.906, 20.084], [1.534, 7.158, 20.102], [-0.765, 10.334, 20.138], [-5.61, 6.692, 21.945], [0.001, 5.951, 22.033], [-2.406, 9.156, 21.963], [3.166, 8.356, 21.947], [-3.205, 3.559, 22.035], [-0.424, 3.108, 22.004], [-2.753, 6.33, 22.047], [2.813, 5.52, 21.885], [0.39, 8.739, 22.023], [-6.05, 3.893, 21.968]]}}, {"contact_face": "(110)", "contact_strains_percent": [3.0, -2.9], "area_angstrom2": 64.4, "formula": "Ge72Pt44Zn12", "electron_barrier_eV": 0.67, "hole_barrier_eV": -0.02, "interface_energy_J_per_m2": -0.25, "rough_electron_barriers_at_the_semiconductors_upper_and_lower_faces_from_the_field_in_its_middle_eV": [0.61, 0.73], "depth_of_the_deepest_atom_whose_bonding_differs_from_the_bulks_angstrom": 4.1, "k_mesh": [6, 2, 1], "largest_force_eV_per_angstrom": 0.105, "relaxation_settled": true, "thickest_mixed_layer_angstrom": 3.2, "contact_atoms": 56, "contact_atoms_over_3.6_angstrom_from_the_semiconductors": 22, "structure_from_the_learned_potential": {"lattice_angstrom": [[4.013, 4.013, 0.0], [-8.027, 8.027, 0.0], [-3.429, 3.006, 37.623]], "species": ["Pt", "Pt", "Pt", "Pt", "Pt", "Pt", "Zn", "Zn", "Zn", "Pt", "Pt", "Pt", "Ge", "Ge", "Pt", "Pt", "Ge", "Pt", "Ge", "Pt", "Pt", "Ge", "Ge", "Pt", "Ge", "Pt", "Ge", "Ge", "Ge", "Ge", "Ge", "Ge", "Ge", "Ge", "Ge", "Ge", "Ge", "Ge", "Ge", "Ge", "Ge", "Ge", "Ge", "Ge", "Ge", "Ge", "Ge", "Ge", "Ge", "Ge", "Ge", "Ge", "Ge", "Ge", "Ge", "Ge", "Ge", "Ge", "Ge", "Ge", "Ge", "Ge", "Ge", "Ge", "Ge", "Ge", "Ge", "Ge", "Ge", "Ge", "Ge", "Ge", "Ge", "Ge", "Ge", "Ge", "Ge", "Ge", "Ge", "Ge", "Ge", "Ge", "Ge", "Ge", "Pt", "Pt", "Ge", "Ge", "Pt", "Pt", "Pt", "Ge", "Ge", "Pt", "Pt", "Ge", "Ge", "Ge", "Pt", "Pt", "Pt", "Zn", "Zn", "Zn", "Pt", "Pt", "Pt", "Pt", "Pt", "Pt", "Zn", "Zn", "Zn", "Pt", "Pt", "Pt", "Pt", "Pt", "Pt", "Pt", "Pt", "Pt", "Zn", "Zn", "Zn", "Pt", "Pt", "Pt"], "cartesian_positions_angstrom": [[-2.477, 9.91, -15.284], [-1.866, 5.164, -15.237], [-4.574, 7.875, -15.308], [0.202, 7.173, -15.258], [0.84, 2.505, -15.168], [2.835, 4.613, -15.148], [-4.759, 10.215, -14.141], [-2.238, 7.561, -14.13], [0.458, 4.785, -14.023], [-4.224, 5.576, -13.729], [-6.836, 8.222, -13.638], [-1.486, 2.866, -13.473], [0.229, 7.365, -12.774], [-4.694, 7.642, -12.525], [-2.861, 9.495, -12.511], [-1.726, 5.594, -12.47], [3.09, 4.74, -12.376], [1.582, 2.776, -12.342], [-0.476, 3.8, -11.363], [-1.195, 7.891, -10.837], [-6.815, 8.082, -10.819], [-4.437, 10.267, -10.801], [-3.296, 5.515, -10.459], [-3.982, 7.896, -10.085], [0.009, 5.932, -9.983], [-1.482, 2.02, -9.915], [1.063, 2.267, -9.802], [-1.951, 4.128, -8.638], [-6.055, 7.24, -8.616], [-1.933, 8.715, -8.596], [2.023, 4.123, -8.408], [-4.009, 8.014, -7.25], [0.021, 8.068, -7.138], [-7.952, 7.934, -7.086], [-0.024, 4.083, -7.033], [0.009, 1.986, -5.702], [-0.014, 6.089, -5.658], [-3.972, 6.044, -5.714], [-4.041, 9.968, -5.687], [-2.007, 10.033, -4.257], [2.007, 2.007, -4.257], [2.007, 6.02, -4.257], [-2.007, 6.02, -4.257], [-6.02, 8.027, -2.838], [2.007, 4.013, -2.838], [-2.007, 4.013, -2.838], [-2.007, 8.027, -2.838], [0.0, 8.027, -1.419], [-4.013, 8.027, -1.419], [4.013, 4.013, -1.419], [0.0, 4.013, -1.419], [-4.013, 6.02, 0.0], [-4.013, 10.033, 0.0], [0.0, 2.007, 0.0], [0.0, 6.02, 0.0], [2.007, 6.02, 1.419], [-2.007, 6.02, 1.419], [-2.007, 10.033, 1.419], [2.007, 2.007, 1.419], [-2.007, 4.013, 2.838], [-2.007, 8.027, 2.838], [-6.02, 8.027, 2.838], [2.007, 4.013, 2.838], [4.013, 4.013, 4.257], [0.0, 4.013, 4.257], [0.0, 8.027, 4.257], [-4.013, 8.027, 4.257], [-0.016, 1.984, 5.68], [0.021, 6.024, 5.67], [-4.02, 6.035, 5.674], [-4.027, 10.033, 5.728], [-1.994, 6.101, 7.058], [2.009, 5.936, 7.124], [-5.994, 6.059, 7.149], [-6.08, 9.981, 7.154], [-1.918, 4.035, 8.344], [1.969, 3.907, 8.617], [-2.057, 8.082, 8.592], [-6.08, 8.013, 8.696], [-3.874, 4.081, 9.785], [-0.111, 3.909, 9.991], [-4.052, 8.787, 10.076], [-4.139, 11.331, 10.117], [-2.42, 6.273, 10.851], [0.032, 6.029, 11.174], [-6.107, 8.075, 11.446], [-1.497, 2.276, 11.506], [-1.801, 9.708, 12.081], [-3.656, 4.604, 12.28], [-3.418, 7.913, 12.35], [3.337, 4.157, 12.422], [1.753, 2.287, 12.516], [-1.243, 4.693, 12.93], [-0.322, 2.586, 13.909], [-2.934, 10.537, 14.07], [-0.725, 7.459, 14.179], [-5.153, 8.206, 14.178], [1.944, 4.804, 14.361], [2.385, 2.436, 15.072], [-0.317, 5.21, 15.128], [-2.898, 7.889, 15.178], [-4.87, 5.893, 15.595], [0.437, 0.547, 15.616], [-2.193, 3.33, 15.646], [-0.523, 7.57, 16.71], [0.128, 2.871, 16.771], [-2.546, 5.641, 16.788], [-5.227, 8.241, 16.817], [2.098, 4.83, 16.818], [-3.311, 10.233, 16.793], [2.432, 2.52, 18.161], [-0.245, 5.229, 18.138], [-2.902, 7.896, 18.148], [0.432, 0.518, 18.26], [-2.241, 3.223, 18.231], [-4.936, 5.861, 18.204], [-5.269, 8.167, 19.608], [0.112, 2.897, 19.549], [-2.617, 5.527, 19.615], [-3.254, 10.168, 19.57], [2.11, 4.908, 19.598], [-0.607, 7.553, 19.579], [0.438, 0.504, 20.999], [-2.302, 3.225, 21.025], [-4.911, 5.853, 21.036], [2.439, 2.526, 20.907], [-0.248, 5.245, 20.922], [-2.934, 7.837, 20.964]]}, "structure_relaxed_in_r2scan": {"lattice_angstrom": [[4.013, 4.013, 0.0], [-8.027, 8.027, 0.0], [-3.396, 3.022, 37.581]], "species": ["Pt", "Pt", "Pt", "Pt", "Pt", "Pt", "Zn", "Zn", "Zn", "Pt", "Pt", "Pt", "Ge", "Ge", "Pt", "Pt", "Ge", "Pt", "Ge", "Pt", "Pt", "Ge", "Ge", "Pt", "Ge", "Pt", "Ge", "Ge", "Ge", "Ge", "Ge", "Ge", "Ge", "Ge", "Ge", "Ge", "Ge", "Ge", "Ge", "Ge", "Ge", "Ge", "Ge", "Ge", "Ge", "Ge", "Ge", "Ge", "Ge", "Ge", "Ge", "Ge", "Ge", "Ge", "Ge", "Ge", "Ge", "Ge", "Ge", "Ge", "Ge", "Ge", "Ge", "Ge", "Ge", "Ge", "Ge", "Ge", "Ge", "Ge", "Ge", "Ge", "Ge", "Ge", "Ge", "Ge", "Ge", "Ge", "Ge", "Ge", "Ge", "Ge", "Ge", "Ge", "Pt", "Pt", "Ge", "Ge", "Pt", "Pt", "Pt", "Ge", "Ge", "Pt", "Pt", "Ge", "Ge", "Ge", "Pt", "Pt", "Pt", "Zn", "Zn", "Zn", "Pt", "Pt", "Pt", "Pt", "Pt", "Pt", "Zn", "Zn", "Zn", "Pt", "Pt", "Pt", "Pt", "Pt", "Pt", "Pt", "Pt", "Pt", "Zn", "Zn", "Zn", "Pt", "Pt", "Pt"], "cartesian_positions_angstrom": [[-2.497, 9.934, -15.226], [-1.876, 5.149, -15.205], [-4.588, 7.922, -15.216], [0.18, 7.163, -15.211], [0.823, 2.477, -15.143], [2.81, 4.608, -15.15], [-4.783, 10.272, -14.112], [-2.228, 7.599, -14.088], [0.449, 4.768, -14.022], [-4.232, 5.59, -13.73], [-6.957, 8.218, -13.571], [-1.481, 2.821, -13.455], [0.271, 7.405, -12.744], [-4.714, 7.683, -12.566], [-2.873, 9.571, -12.438], [-1.75, 5.599, -12.476], [3.013, 4.72, -12.215], [1.46, 2.731, -12.351], [-0.519, 3.836, -11.336], [-1.206, 7.924, -10.841], [-6.617, 7.915, -10.778], [-4.51, 10.347, -10.757], [-3.278, 5.536, -10.44], [-3.906, 7.945, -10.127], [-0.055, 5.972, -9.922], [-1.584, 2.041, -9.96], [0.989, 2.118, -9.838], [-1.96, 4.124, -8.607], [-6.037, 7.248, -8.499], [-1.945, 8.718, -8.557], [2.033, 4.075, -8.509], [-4.018, 8.008, -7.205], [0.014, 8.061, -7.119], [-7.998, 7.945, -7.075], [0.007, 4.059, -7.062], [0.011, 1.994, -5.702], [-0.011, 6.06, -5.667], [-3.97, 6.031, -5.691], [-4.042, 9.986, -5.669], [-2.007, 10.033, -4.257], [2.007, 2.007, -4.257], [2.007, 6.02, -4.257], [-2.007, 6.02, -4.257], [-6.02, 8.027, -2.838], [2.007, 4.013, -2.838], [-2.007, 4.013, -2.838], [-2.007, 8.027, -2.838], [0.0, 8.027, -1.419], [-4.013, 8.027, -1.419], [4.013, 4.013, -1.419], [0.0, 4.013, -1.419], [-4.013, 6.02, 0.0], [-4.013, 10.033, 0.0], [0.0, 2.007, 0.0], [0.0, 6.02, 0.0], [2.007, 6.02, 1.419], [-2.007, 6.02, 1.419], [-2.007, 10.033, 1.419], [2.007, 2.007, 1.419], [-2.007, 4.013, 2.838], [-2.007, 8.027, 2.838], [-6.02, 8.027, 2.838], [2.007, 4.013, 2.838], [4.013, 4.013, 4.257], [0.0, 4.013, 4.257], [0.0, 8.027, 4.257], [-4.013, 8.027, 4.257], [-0.019, 1.982, 5.675], [0.005, 6.019, 5.67], [-4.019, 6.035, 5.658], [-4.026, 10.036, 5.706], [-2.015, 6.089, 7.055], [1.999, 5.948, 7.111], [-5.998, 6.063, 7.109], [-6.066, 9.997, 7.127], [-1.94, 4.03, 8.358], [1.949, 3.916, 8.594], [-2.051, 8.097, 8.533], [-6.105, 8.02, 8.653], [-3.913, 4.018, 9.796], [-0.128, 3.879, 9.989], [-3.998, 8.812, 10.007], [-4.168, 11.344, 10.105], [-2.431, 6.273, 10.913], [0.01, 5.977, 11.17], [-6.077, 8.08, 11.307], [-1.516, 2.261, 11.525], [-1.733, 9.762, 12.069], [-3.672, 4.513, 12.25], [-3.43, 8.024, 12.326], [3.38, 4.161, 12.432], [1.795, 2.224, 12.54], [-1.311, 4.704, 12.966], [-0.306, 2.606, 13.921], [-2.913, 10.552, 14.047], [-0.715, 7.463, 14.182], [-5.089, 8.201, 14.22], [1.951, 4.814, 14.358], [2.389, 2.441, 15.058], [-0.305, 5.217, 15.138], [-2.852, 7.921, 15.191], [-4.871, 5.898, 15.635], [0.456, 0.547, 15.631], [-2.17, 3.341, 15.686], [-0.5, 7.583, 16.706], [0.13, 2.879, 16.772], [-2.522, 5.667, 16.777], [-5.22, 8.235, 16.82], [2.116, 4.808, 16.812], [-3.328, 10.246, 16.787], [2.427, 2.523, 18.199], [-0.235, 5.218, 18.161], [-2.902, 7.908, 18.174], [0.442, 0.535, 18.255], [-2.235, 3.202, 18.237], [-4.936, 5.88, 18.219], [-5.27, 8.186, 19.613], [0.115, 2.894, 19.57], [-2.612, 5.524, 19.594], [-3.262, 10.19, 19.564], [2.113, 4.913, 19.605], [-0.607, 7.548, 19.548], [0.443, 0.527, 20.98], [-2.282, 3.229, 20.997], [-4.912, 5.855, 20.996], [2.446, 2.546, 20.935], [-0.248, 5.254, 20.9], [-2.923, 7.844, 20.94]]}}, {"contact_face": "(100)", "contact_strains_percent": [3.0, 3.0], "area_angstrom2": 64.4, "formula": "Ge64Pt43Zn12", "electron_barrier_eV": 0.67, "hole_barrier_eV": -0.02, "interface_energy_J_per_m2": -0.13, "rough_electron_barriers_at_the_semiconductors_upper_and_lower_faces_from_the_field_in_its_middle_eV": [0.87, 0.48], "k_mesh": [4, 4, 1], "largest_force_eV_per_angstrom": 0.074, "relaxation_settled": true, "thickest_mixed_layer_angstrom": 2.9, "contact_atoms": 55, "contact_atoms_over_3.6_angstrom_from_the_semiconductors": 27, "structure_from_the_learned_potential": {"lattice_angstrom": [[8.027, 0.0, 0.0], [0.0, 8.027, 0.0], [2.042, -0.129, 35.42]], "species": ["Pt", "Pt", "Pt", "Pt", "Zn", "Zn", "Zn", "Zn", "Pt", "Pt", "Pt", "Pt", "Pt", "Pt", "Pt", "Pt", "Ge", "Ge", "Ge", "Ge", "Ge", "Ge", "Ge", "Ge", "Ge", "Ge", "Ge", "Ge", "Ge", "Ge", "Ge", "Ge", "Ge", "Ge", "Ge", "Ge", "Ge", "Ge", "Ge", "Ge", "Ge", "Ge", "Ge", "Ge", "Ge", "Ge", "Ge", "Ge", "Ge", "Ge", "Ge", "Ge", "Ge", "Ge", "Ge", "Ge", "Ge", "Ge", "Ge", "Ge", "Ge", "Ge", "Ge", "Ge", "Ge", "Ge", "Ge", "Ge", "Ge", "Ge", "Ge", "Ge", "Ge", "Pt", "Pt", "Ge", "Ge", "Pt", "Ge", "Ge", "Pt", "Ge", "Pt", "Pt", "Pt", "Ge", "Ge", "Pt", "Pt", "Pt", "Pt", "Zn", "Zn", "Zn", "Zn", "Pt", "Pt", "Pt", "Pt", "Pt", "Pt", "Pt", "Pt", "Zn", "Zn", "Zn", "Zn", "Pt", "Pt", "Pt", "Pt", "Pt", "Pt", "Pt", "Pt", "Pt", "Pt", "Pt", "Pt"], "cartesian_positions_angstrom": [[6.016, 2.013, -13.46], [6.016, 6.018, -13.455], [1.993, 1.998, -13.462], [2.064, 6.025, -13.456], [4.025, 8.027, -13.436], [8.036, 8.037, -13.43], [8.03, 4.008, -13.429], [4.028, 4.02, -13.436], [2.018, 8.025, -11.586], [6.028, 8.027, -11.59], [6.027, 4.014, -11.582], [2.018, 4.012, -11.599], [8.026, 2.005, -11.499], [4.014, 2.005, -11.504], [8.04, 6.018, -11.517], [4.028, 6.019, -11.479], [2.007, 2.013, -10.027], [6.018, 2.006, -10.024], [6.043, 6.025, -10.022], [2.008, 6.017, -10.025], [2.008, 4.015, -8.534], [6.027, 8.03, -8.533], [6.027, 4.016, -8.537], [2.009, 8.029, -8.541], [8.03, 4.016, -7.119], [4.018, 4.019, -7.126], [8.033, 8.033, -7.12], [4.016, 8.029, -7.127], [4.014, 6.024, -5.689], [4.014, 2.011, -5.691], [0.001, 6.024, -5.687], [0.001, 2.01, -5.685], [6.02, 2.007, -4.257], [6.02, 6.02, -4.257], [2.007, 2.007, -4.257], [2.007, 6.02, -4.257], [6.02, 4.013, -2.838], [6.02, 8.027, -2.838], [2.007, 4.013, -2.838], [2.007, 8.027, -2.838], [0.0, 0.0, -1.419], [0.0, 4.013, -1.419], [4.013, 0.0, -1.419], [4.013, 4.013, -1.419], [0.0, 2.007, 0.0], [0.0, 6.02, 0.0], [4.013, 2.007, 0.0], [4.013, 6.02, 0.0], [2.007, 6.02, 1.419], [2.007, 2.007, 1.419], [6.02, 6.02, 1.419], [6.02, 2.007, 1.419], [2.007, 8.027, 2.838], [2.007, 4.013, 2.838], [6.02, 8.027, 2.838], [6.02, 4.013, 2.838], [4.013, 4.013, 4.257], [4.013, 0.0, 4.257], [8.027, 4.013, 4.257], [8.027, 0.0, 4.257], [4.036, 6.008, 5.768], [4.0, 2.015, 5.631], [8.055, 6.02, 5.733], [7.966, 2.006, 5.635], [1.971, 1.961, 6.953], [5.965, 2.018, 7.062], [6.076, 6.061, 7.226], [2.014, 5.969, 7.24], [2.037, 0.083, 8.516], [1.902, 3.806, 8.536], [6.241, 3.957, 8.578], [5.942, 0.117, 8.601], [0.013, 0.77, 9.805], [3.924, 0.4, 9.995], [0.049, 3.328, 10.103], [3.536, 2.834, 10.15], [4.114, 6.176, 10.904], [5.504, 4.116, 10.992], [0.488, 5.5, 11.156], [6.788, 2.062, 12.093], [0.119, 7.835, 12.142], [2.675, 0.562, 12.199], [1.831, 2.878, 12.204], [5.221, 0.08, 12.467], [2.313, 5.965, 12.645], [6.322, 5.894, 12.7], [3.952, 3.916, 12.916], [-0.078, 1.95, 14.237], [3.775, 1.815, 14.236], [0.046, 5.895, 14.397], [4.404, 5.854, 14.412], [1.787, 3.878, 14.6], [1.936, 7.857, 14.626], [6.19, 3.864, 14.659], [6.18, -0.075, 14.748], [0.067, 7.915, 16.416], [0.026, 3.887, 16.429], [4.034, 7.908, 16.291], [4.02, 3.857, 16.274], [6.005, 1.904, 16.332], [6.12, 5.904, 16.487], [1.984, 1.879, 16.355], [2.096, 5.869, 16.31], [6.022, 7.936, 18.232], [6.01, 3.867, 18.251], [2.1, 7.889, 18.227], [2.086, 3.891, 18.231], [0.007, 1.879, 18.243], [0.129, 5.896, 18.26], [4.033, 1.895, 18.201], [4.04, 5.879, 18.214], [0.05, 7.899, 20.103], [0.047, 3.885, 20.095], [4.058, 7.897, 20.09], [4.054, 3.884, 20.114], [6.044, 1.877, 20.094], [6.082, 5.897, 20.055], [2.037, 1.875, 20.075], [2.076, 5.894, 20.135]]}, "structure_relaxed_in_r2scan": {"lattice_angstrom": [[8.027, 0.0, 0.0], [0.0, 8.027, 0.0], [2.056, -0.127, 35.42]], "species": ["Pt", "Pt", "Pt", "Pt", "Zn", "Zn", "Zn", "Zn", "Pt", "Pt", "Pt", "Pt", "Pt", "Pt", "Pt", "Pt", "Ge", "Ge", "Ge", "Ge", "Ge", "Ge", "Ge", "Ge", "Ge", "Ge", "Ge", "Ge", "Ge", "Ge", "Ge", "Ge", "Ge", "Ge", "Ge", "Ge", "Ge", "Ge", "Ge", "Ge", "Ge", "Ge", "Ge", "Ge", "Ge", "Ge", "Ge", "Ge", "Ge", "Ge", "Ge", "Ge", "Ge", "Ge", "Ge", "Ge", "Ge", "Ge", "Ge", "Ge", "Ge", "Ge", "Ge", "Ge", "Ge", "Ge", "Ge", "Ge", "Ge", "Ge", "Ge", "Ge", "Ge", "Pt", "Pt", "Ge", "Ge", "Pt", "Ge", "Ge", "Pt", "Ge", "Pt", "Pt", "Pt", "Ge", "Ge", "Pt", "Pt", "Pt", "Pt", "Zn", "Zn", "Zn", "Zn", "Pt", "Pt", "Pt", "Pt", "Pt", "Pt", "Pt", "Pt", "Zn", "Zn", "Zn", "Zn", "Pt", "Pt", "Pt", "Pt", "Pt", "Pt", "Pt", "Pt", "Pt", "Pt", "Pt", "Pt"], "cartesian_positions_angstrom": [[6.019, 2.014, -13.476], [6.032, 6.015, -13.471], [1.996, 1.992, -13.487], [2.033, 6.037, -13.477], [4.019, 8.03, -13.415], [8.032, 8.034, -13.408], [8.02, 4.004, -13.41], [4.024, 4.012, -13.415], [2.016, 8.029, -11.555], [6.022, 8.027, -11.572], [6.019, 4.019, -11.544], [2.009, 4.015, -11.59], [8.025, 2.01, -11.525], [4.012, 2.01, -11.53], [8.04, 6.021, -11.529], [4.024, 6.02, -11.518], [2.004, 2.021, -10.01], [6.015, 1.998, -10.01], [6.039, 6.031, -10.008], [2.016, 6.009, -10.012], [2.009, 4.015, -8.529], [6.02, 8.029, -8.527], [6.025, 4.014, -8.544], [2.011, 8.029, -8.55], [8.028, 4.012, -7.115], [4.019, 4.015, -7.116], [8.034, 8.026, -7.119], [4.011, 8.026, -7.115], [4.014, 6.02, -5.69], [4.014, 2.008, -5.691], [0.0, 6.02, -5.692], [0.001, 2.004, -5.691], [6.02, 2.007, -4.257], [6.02, 6.02, -4.257], [2.007, 2.007, -4.257], [2.007, 6.02, -4.257], [6.02, 4.013, -2.838], [6.02, 8.027, -2.838], [2.007, 4.013, -2.838], [2.007, 8.027, -2.838], [0.0, 0.0, -1.419], [0.0, 4.013, -1.419], [4.013, 0.0, -1.419], [4.013, 4.013, -1.419], [0.0, 2.007, 0.0], [0.0, 6.02, 0.0], [4.013, 2.007, 0.0], [4.013, 6.02, 0.0], [2.007, 6.02, 1.419], [2.007, 2.007, 1.419], [6.02, 6.02, 1.419], [6.02, 2.007, 1.419], [2.007, 8.027, 2.838], [2.007, 4.013, 2.838], [6.02, 8.027, 2.838], [6.02, 4.013, 2.838], [4.013, 4.013, 4.257], [4.013, 0.0, 4.257], [8.027, 4.013, 4.257], [8.027, 0.0, 4.257], [4.042, 6.006, 5.76], [3.988, 2.016, 5.629], [8.058, 6.026, 5.727], [7.952, 2.005, 5.636], [1.956, 1.979, 6.96], [5.951, 2.014, 7.062], [6.082, 6.051, 7.212], [2.02, 5.989, 7.228], [2.04, 0.098, 8.514], [1.852, 3.844, 8.537], [6.274, 3.952, 8.557], [5.933, 0.105, 8.588], [0.008, 0.752, 9.825], [3.931, 0.413, 10.009], [0.038, 3.319, 10.148], [3.502, 2.85, 10.115], [4.124, 6.165, 10.875], [5.492, 4.083, 10.961], [0.432, 5.498, 11.219], [6.732, 2.06, 12.139], [0.145, 7.895, 12.174], [2.681, 0.573, 12.219], [1.844, 2.889, 12.184], [5.249, 0.037, 12.468], [2.329, 6.002, 12.602], [6.309, 5.863, 12.711], [3.953, 3.918, 12.894], [-0.044, 1.946, 14.235], [3.812, 1.81, 14.217], [0.056, 5.905, 14.391], [4.386, 5.841, 14.392], [1.817, 3.88, 14.616], [1.946, 7.84, 14.642], [6.194, 3.838, 14.69], [6.199, -0.056, 14.762], [0.083, 7.908, 16.422], [0.04, 3.883, 16.423], [4.047, 7.908, 16.278], [4.015, 3.852, 16.278], [6.023, 1.896, 16.371], [6.125, 5.901, 16.447], [1.994, 1.863, 16.35], [2.1, 5.876, 16.345], [6.044, 7.909, 18.234], [6.031, 3.88, 18.244], [2.095, 7.88, 18.231], [2.079, 3.887, 18.229], [0.026, 1.88, 18.243], [0.092, 5.884, 18.267], [4.029, 1.89, 18.201], [4.079, 5.877, 18.209], [0.059, 7.897, 20.1], [0.059, 3.881, 20.095], [4.064, 7.895, 20.074], [4.061, 3.885, 20.102], [6.056, 1.874, 20.074], [6.082, 5.894, 20.074], [2.052, 1.871, 20.062], [2.085, 5.886, 20.092]]}}], "notes_on_the_results": {"notes": ["at hole barriers under 0.02 eV the Fermi level is inside r²SCAN's own valence band, whose holes may hold the barrier up", "in all of its cells the two crystals have mixed, so the interface isn't abrupt: the barrier there is that of the mixed layer found, and not of the contact's own crystal and face, and the interface energy includes the heat of that reaction, as far as this thin cell and short search let it go", "the search could add or remove atoms at the chemical potentials given, as if from a reservoir, and the interface energy includes what that gained; had the two crystals been their only source, with pure elements left over, the same cells would give −0.06 J/m², or less if those elements reacted in turn"]}, "run_times": ["structure search with the learned potential PET-MAD, 4 runs (119 to 165 atoms): 553 to 831 s each on 16 vCPUs (AMD EPYC, Intel Xeon).", "r²SCAN relaxation in our DFT code, 3 runs (119 to 165 atoms): 102 to 260 s each on 16 vCPUs (AMD EPYC, Intel Xeon).", "r²SCAN single point in our DFT code (165 atoms): 581 s on 60 vCPUs (AMD EPYC).", "r²SCAN single point in our DFT code, 2 runs (119 to 128 atoms): 171 to 396 s each on 16 vCPUs (Intel Xeon)."]}